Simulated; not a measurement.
{"formula": "YP5", "space_group": "P2_1/m", "property": "Seebeck coefficient against doping and temperature", "of": {"carriers": "holes"}, "method": {"name": "Boltzmann equation at a constant relaxation time, on HSE06's bands with spin–orbit coupling, as our own script fitted them to its levels and r²SCAN's", "program": "The DFT code and BoltzTraP2 26.3.1", "known_error": "In our tests on 16 doped crystals with gaps under 1 eV in r²SCAN, it missed 66 measured coefficients by 20 μV/K in the median, and nine in ten by under 70. Our checks add no k-points between the lines that a note describes, so a value can occasionally be off by several times what they show, above all where many bands cross near an edge, as in a supercell."}, "notes": ["Each mass is that of one parabolic band with as many holes and the same conductivity or Seebeck coefficient. Those are of the holes alone, and count the undoped crystal's own among them.", "The values without an axis are for grains of all orientations side by side. In so low a symmetry the axes are the conductivity's principal ones, which are found anew at each doping and temperature.", "While one sign of carrier conducts, the coefficient depends on how the relaxation time changes with energy, and not on its length. The second set of values has scattering in proportion to the density of states, which in doped crystals missed measurements by more, nearly always falling short, and sometimes had the wrong sign.", "Doping only moves the Fermi level in the static crystal's bands, which is crude at 10²¹ per cm³. Phonon drag and polarons are left out, and whether the crystal can be so doped or so heated isn't calculated."], "caution": "Some of these results are doubtful; see the notes after them.", "values": {"net_doping_per_cm3": [1e+18, 1e+19, 1e+20, 1e+21], "seebeck_coefficient_microvolt_per_K": {"300 K": [450, 257, 99, 48], "600 K": [553, 364, 187, 88], "900 K": [null, 420, 257, 119]}, "seebeck_coefficient_with_scattering_by_density_of_states_microvolt_per_K": {"300 K": [395, 204, 49, 6], "600 K": [472, 286, 104, 8], "900 K": [-177, 302, 157, 25]}, "seebeck_coefficient_by_axis_microvolt_per_K": {"best conducting": {"300 K": [451, 258, 102, 53], "600 K": [559, 370, 194, 93], "900 K": [52, 428, 264, 122]}, "second": {"300 K": [451, 258, 101, 47], "600 K": [560, 367, 190, 83], "900 K": [247, 432, 258, 115]}, "third": {"300 K": [446, 252, 90, 33], "600 K": [526, 343, 161, 79], "900 K": [-161, 367, 231, 122]}}, "conductivity_over_relaxation_time_1e18_per_ohm_m_s": {"300 K": [0.038, 0.38, 3.3, 20], "600 K": [0.032, 0.32, 2.9, 19], "900 K": [0.072, 0.26, 2.4, 17]}, "conductivity_over_relaxation_time_by_axis_1e18_per_ohm_m_s": {"best conducting": {"300 K": [0.05, 0.49, 4.4, 29], "600 K": [0.043, 0.42, 3.9, 28], "900 K": [0.099, 0.36, 3.3, 26]}, "second": {"300 K": [0.043, 0.42, 3.7, 24], "600 K": [0.036, 0.36, 3.3, 22], "900 K": [0.063, 0.29, 2.7, 20]}, "third": {"300 K": [0.022, 0.22, 1.9, 5.8], "600 K": [0.017, 0.17, 1.4, 6.2], "900 K": [0.053, 0.13, 1.1, 6.2]}}, "undoped_seebeck_coefficient_microvolt_per_K": {"300 K": null, "600 K": -216, "900 K": -199}, "undoped_seebeck_coefficient_with_scattering_by_density_of_states_microvolt_per_K": {"300 K": null, "600 K": -386, "900 K": -339}, "undoped_seebeck_coefficient_by_axis_microvolt_per_K": {"best conducting": {"300 K": null, "600 K": -266, "900 K": -224}, "second": {"300 K": -592, "600 K": -382, "900 K": -318}, "third": {"300 K": null, "600 K": null, "900 K": null}}, "undoped_conductivity_over_relaxation_time_1e18_per_ohm_m_s": {"300 K": 1.8e-06, "600 K": 0.0043, "900 K": 0.078}, "undoped_conductivity_over_relaxation_time_by_axis_1e18_per_ohm_m_s": {"best conducting": {"300 K": 2.4e-06, "600 K": 0.0059, "900 K": 0.11}, "second": {"300 K": 1.7e-06, "600 K": 0.0039, "900 K": 0.067}, "third": {"300 K": null, "600 K": 0.0031, "900 K": 0.057}}, "undoped_carriers_of_each_sign_per_cm3": {"300 K": 18000000000000.0, "600 K": 4.7e+16, "900 K": 9.2e+17}, "fermi_level_below_the_valence_band_top_eV": {"300 K": [-0.07, -0.01, 0.09, 0.3], "600 K": [-0.2, -0.08, 0.06, 0.28], "900 K": [-0.34, -0.19, 0.0, 0.25]}, "conductivity_mass_in_electron_masses": {"300 K": [0.74, 0.75, 0.84, 1.4], "600 K": [0.89, 0.89, 0.98, 1.5], "900 K": [1.1, 1.1, 1.2, 1.6]}, "seebeck_mass_in_electron_masses": {"300 K": [0.71, 0.72, 0.77, 1.6], "600 K": [0.84, 0.84, 0.93, 1.5], "900 K": [null, 1.0, 1.1, 1.5]}, "highest_power_factor_over_relaxation_time_1e10_W_per_m_K2_s": {"300 K": 4.6, "600 K": 14, "900 K": null}, "doping_at_that_power_factor_per_cm3": {"300 K": 1e+21, "600 K": 9e+20, "900 K": null}, "seebeck_coefficient_at_that_power_factor_microvolt_per_K": {"300 K": 48, "600 K": 90, "900 K": null}, "with_a_coefficient_of_at_least_100_microvolt_per_K": {"highest_power_factor_over_relaxation_time_1e10_W_per_m_K2_s": {"300 K": 3.4, "600 K": 14}, "doping_at_that_power_factor_per_cm3": {"300 K": 5e+19, "600 K": 7e+20}, "seebeck_coefficient_at_that_power_factor_microvolt_per_K": {"300 K": 138, "600 K": 100}}, "gap_of_these_bands_eV": 0.7}, "structure": {"cell": {"a": 4.97, "b": 9.419, "c": 5.367, "beta": 102.24}, "sites": [["Y", "2e", 0.003, 0.25, 0.3475], ["P", "2e", 0.2809, 0.25, 0.8936], ["P", "4f", 0.2881, 0.5287, 0.4035], ["P", "4f", 0.3847, 0.5919, 0.0456]], "relaxed_in": "r²SCAN", "starting_structure": "a calculated one from the Materials Project"}, "ground_state": {"method": "r²SCAN", "program": "dft", "energy_above_hull_meV_per_atom": 0, "magnetic_order": "none"}, "notes_on_the_results": {"notes": ["The bands are r²SCAN's, corrected by a fit to HSE06's own levels at 58 k-points. Near the edges the fit misses a point that is left out of it by about 2 meV, on average.", "The bands have a gap of 0.70 eV, against a gap of 0.33 eV in r²SCAN with spin–orbit coupling.", "Within 0.3 eV of their top, the valence bands have maxima at the zone-boundary point k = (0.5, 0, 0) (one valley). Here k is in the reciprocal axes of the conventional cell. Valleys with a barrier of under 15 meV between them count as one. Where two bands cross, the interpolation can make the crossing look like a valley.", "The sums count the calculated bands' states within 1.2 eV of the band edges, with BoltzTraP2's limit on the Fermi function's argument (fd._FD_XMAX) set to 60. For the second set, our script finds the mean squared velocity at each energy in bins of 0.005 meV, on up to eight randomly shifted k-meshes.", "BoltzTraP2 interpolated the bands from 755 k-points that symmetry leaves distinct, and misses further points near the edges by about 1 meV. The crystal's lattice planes lie up to 9.4 Å apart, so each k-point near a band edge was put on a line of 12 across the zone, at right angles to those planes. As a check, the sums were repeated with lines of half as many, and with a Fourier series that is smoother from one line to the next, each time with other random shifts. That changes the given tables of Seebeck coefficients and conductivities by 5% or less, with a coefficient's size taken as at least 86 μV/K and at most 500. Any that it changes by over 5%, or doesn't give, is null, as is an axis's coefficient wherever its conductivity is. So is any mass or power factor that rests on one, or itself changes by over 10%, or whose best doping isn't settled.", "The undoped crystal's own electrons and holes change the coefficient by 10 μV/K or more up to 10¹⁹ per cm³ at 900 K, and the second set's often at heavier doping and lower temperature too. Those values hang on the gap, and on giving electrons and holes the same relaxation time.", "The undoped values hang on the gap, and the coefficient above all on the assumption that electrons and holes have the same relaxation time. At 300 and 600 K they hold only for a perfect crystal, since a real one's defects can outnumber so few carriers.", "The highest power factor is sought among the dopings of 10¹⁷ to 10²¹ per cm³ that give the coefficient the carriers' own sign, and leave the Fermi level within 0.5 eV of the gap. At 300 K it is still rising at one of those limits. At 300 and 600 K its coefficient is under 100 μV/K in size, so the carriers' own conduction of heat would leave a poor thermoelectric.", "The remaining notes are on the crystal's structure and ground state.", "In r²SCAN, a gap as narrow as this crystal's is often half the real one, or less."]}, "run_times": {"this_property": ["r²SCAN+SOC single point with band energies, 8 runs (12 atoms, 90 k-points): from 10 s (bands at 4 k-points) to 98 s (bands at 159 k-points) on 16 vCPUs, summing to 4.7 min.", "Gaussian-process model of a hybrid's correction to the bands, 3 runs: 1 s each on 4 vCPUs (AMD EPYC), summing to 3 s.", "HSE06+SOC single point with band energies, 2 runs (12 atoms, 20 k-points, light settings): 2.0 min (bands at 20 k-points) and 2.5 min (bands at 27 k-points) on 16 vCPUs (AMD EPYC).", "BoltzTraP2, band interpolation and Boltzmann transport, 3 runs (12 atoms, 7 bands): from 8 s (755 irreducible k-points) to 11 s (521 irreducible k-points) on 4 vCPUs (AMD EPYC), summing to 28 s.", "BoltzTraP2, band interpolation and search for valleys (12 atoms, 7 bands, 283 irreducible k-points): 3 s on 4 vCPUs (AMD EPYC).", "Together these used 2.5 vCPU-hours."]}}